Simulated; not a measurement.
{"formula": "Sr2FeO3", "space_group": "Immm", "property": "dielectric response", "method": {"name": "r²SCAN+U (U = 2.5 eV on Fe) finite displacements for the vibrations and the Born charges, by forces and Berry phases, and HSE06 perturbation theory for the electronic permittivity, at 0 K, in its magnetic order and averaged over that order's domains", "program": "dft", "known_error": "In our tests of this method on magnetic insulators in which HSE06 gave a value, most of them with a U, the electronic permittivity was typically 5% from the measured one (12 crystals, whose mean errors reached 10%), and the static one typically 7% (15, many measured at room temperature, whose mean errors reached 21%)."}, "notes": ["Perturbation theory here doesn't take r²SCAN with spin, so the electronic permittivity is HSE06's, on the same structure.", "The indices and the reflectance, at normal incidence, hold well below the gap and above the vibrations, and the polarisability is by Clausius and Mossotti's relation. A single permittivity is a mean over directions, and the single index and the reflectance follow from the mean electronic permittivity. The principal indices are listed lowest first, and the birefringence is their spread.", "Tensors have x along a and y in the plane of a and b, and a Born tensor is that of the atom at its site's listed position, with a row for each direction of the field. An element's sites are numbered in the structure's order.", "The listed frequencies are harmonic, at Γ and transverse, with each degenerate set given once. Stability away from Γ wasn't calculated.", "The remaining notes are on the crystal's structure and ground state.", "In our tests on oxides, the gap in r²SCAN with a U missed measured ones by 0.5 eV on average, and was about as often too wide as too narrow.", "r²SCAN+U can choose the wrong magnetic order, or give one to a crystal that really has none."], "caution": "The crystal's structure or ground state is in some doubt; see the notes after the results.", "values": {"static_permittivity": 13.8, "electronic_permittivity": 4.16, "ionic_permittivity": 9.66, "refractive_index": 2.04, "principal_refractive_indices": [1.969, 1.995, 2.149], "birefringence": 0.18, "reflectance_below_the_gap": 0.117, "electronic_polarisability_Å3_per_formula_unit": 11.0, "static_permittivity_tensor": [[14.8, 0, 0], [0, 14.3, 0], [0, 0, 12.3]], "electronic_permittivity_tensor": [[4.62, 0, 0], [0, 3.98, 0], [0, 0, 3.88]], "born_charges_e": [{"site": "Sr", "mean": 2.45, "tensor": [[2.57, 0, 0], [0, 2.32, 0], [0, 0, 2.47]]}, {"site": "Fe", "mean": 1.93, "tensor": [[0.17, 0, 0], [0, 2.98, 0], [0, 0, 2.63]]}, {"site": "O1", "mean": -2.22, "tensor": [[-1.52, 0, 0], [0, -3.21, 0], [0, 0, -1.94]]}, {"site": "O2", "mean": -2.3, "tensor": [[-1.9, 0, 0], [0, -2.2, 0], [0, 0, -2.81]]}], "infrared_active_frequencies_cm-1": [135, 171, 172, 213, 278, 280, 327, 451, 566], "permittivity_that_each_adds": [0.96, 1.46, 1.25, 0.8, 0.98, 1.92, 1.83, 0.19, 0.28], "other_optical_frequencies_cm-1": [117, 128, 195, 196, 300, 477], "highest_polar_longitudinal_frequency_cm-1": 658}, "structure": {"cell": {"a": 3.532, "b": 3.942, "c": 12.936}, "sites": [["Sr", "4i", 0, 0, 0.3504], ["Fe", "2a", 0, 0, 0], ["O", "2d", 0.5, 0, 0.5], ["O", "4i", 0, 0, 0.1571]], "relaxed_in": "r²SCAN+U (U = 2.5 eV on Fe)", "starting_structure": "a calculated one from the Materials Project"}, "ground_state": {"method": "r²SCAN+U", "program": "dft", "energy_above_hull_meV_per_atom": 6, "magnetic_order": "antiferromagnetic"}, "notes_on_the_results": {"notes": ["Of the 9.66 that the ions add to the mean permittivity, 1.92 comes from the vibration at 280 cm⁻¹ (kinetic energy 74% O and 26% Fe), 1.83 from that at 327 cm⁻¹ (65% O and 35% Fe) and 1.46 from that at 171 cm⁻¹ (48% Fe, 35% Sr and 17% O). The lowest vibration that adds 0.1 or more is at 135 cm⁻¹ (98% O), and adds 0.96. The polar vibrations' mean frequency, weighted by what each adds and taken over inverse squares, is 211 cm⁻¹.", "The lowest optical vibration's kinetic energy is 96% Sr, and the highest one's 89% O and 11% Fe.", "The structure's symmetry forbids piezoelectricity.", "For comparison, the crystal was relaxed again and calculated wholly in PBEsol, with a U of 3.5 eV on Fe. Its volume there is 2.1% smaller. That gives a mean electronic permittivity of 4.84 and a static one of 15.6, with the lowest vibration at 115 cm⁻¹. That relaxation, and any run in PBEsol with phonons or Berry phases, count in this record's times, but not in its values.", "The remaining notes are on the crystal's structure and ground state.", "The lowest calculated mixture of competing phases rests on the fitted energy of Fe, with which that metal's compounds are usually off by 0.1 eV for each of its atoms, and seldom by over 0.3. Alloys and other metal-rich compounds of Fe are left out in r²SCAN+U, and one of them might lower the mixture."]}, "run_times": {"this_property": ["r²SCAN+U finite-difference Γ-point phonons with their ground state (12 atoms, 90 k-points, spin-polarised): 8.0 min on 16 vCPUs (AMD EPYC).", "r²SCAN+U single point with Berry-phase polarisation, 11 runs (12 atoms, 6×6×6 k-mesh, spin-polarised): 30 s to 2.0 min each on 16 vCPUs (AMD EPYC), summing to 12 min.", "HSE06 single point (12 atoms, 36 k-points, spin-polarised): 89 s on 16 vCPUs (AMD EPYC).", "HSE06 DFPT permittivity and Born charges with their ground state (12 atoms, 36 k-points, 48-point k-mesh for the field's response in a reduced basis, 18-point k-mesh for the exact exchange in that response, spin-polarised): 47 min on 32 vCPUs (Intel Xeon).", "PBEsol+U single point, 4 runs (12 atoms, spin-polarised): from 5 s (36 k-points, light settings) to 8 s (60 k-points) on 4 vCPUs (AMD EPYC), summing to 26 s.", "PBEsol+U single point (12 atoms, 240 k-points, spin-polarised): 8 s on 16 vCPUs (AMD EPYC).", "PBEsol+U search for the lowest filling of the orbitals, 2 runs (12 atoms, 20 k-points, spin-polarised, light settings): 4 s each on 4 vCPUs (AMD EPYC).", "PBEsol+U relaxation (12 atoms, 60 k-points, spin-polarised, 6 steps): 8 s on 16 vCPUs (AMD EPYC).", "PBEsol+U single point with band energies, 2 runs (12 atoms, 240 k-points, spin-polarised): 9 s (bands at 35 k-points) and 14 s (bands at 95 k-points) on 16 vCPUs (AMD EPYC).", "PBEsol+U DFPT Γ-point phonons, permittivity and Born charges with their ground state (12 atoms, 90 k-points, 144-point k-mesh for the field's response in a reduced basis, spin-polarised): 6.2 min on 16 vCPUs (AMD EPYC).", "Together these used 33 vCPU-hours."]}}